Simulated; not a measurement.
{"title": "Selective deposition: binding and first reactions of Si(OH)(OtBu)₃ [tris(tert-butoxy)(hydroxy)silane] on amorphous SiO₂ with 4.1 OH per nm²", "notation": "A star marks what is bound to the surface. OH is hydroxo and OtBu is tert-butoxo.", "series": [{"series": "Selective deposition: Si(OH)(OtBu)₃ [tris(tert-butoxy)(hydroxy)silane] on each surface", "what_changes": "the surface"}, {"series": "Selective deposition: each precursor on amorphous SiO₂ with 4.1 OH per nm²", "what_changes": "the precursor"}], "method": {"slab": "The slab was cut from a glass that the learned potential PET-MAD-S 1.6 quenched from the melt, and that r²SCAN+rVV10 relaxed to zero stress. Its lower part is held, and the cut bonds there are capped with H or OH. That potential chose which silanols to condense, and annealed the top, and r²SCAN+rVV10 then chose among several forms. For this record DFT relaxed all but the 34 held atoms of the slab's 101 (Si₂₉H₁₂O₆₀), in a periodic cell of 12.05 by 12.04 Å at 91° (1.45 nm²) that is 32.5 Å high.", "dft": "Plane-wave PAW DFT, with a cutoff of 540 eV (around which the plane waves fade out), the Γ point alone, Gaussian smearing of 0.01 eV and a dipole correction. Each gas is one molecule in a box, at the same cutoff. Structures were converged on r²SCAN+rVV10's own forces, to 0.03 eV/Å unless a doubt says otherwise, by our optimiser, in which a learned potential only chooses the next point. Each energy is then a single point with a search for lower electronic states, magnetic ones included. The values in HSE06-D3(BJ), optB88-vdW, rev-vdW-DF2 and ωB97M-V are such single points on r²SCAN+rVV10's structures, and not those methods' own minima or saddles.", "search_for_poses": "Poses of the whole molecule were proposed by the learned potential PET-MAD-S 1.6.0 and another learned potential, from 240 starts and by brief heating. DFT relaxed 6 of the lowest. The bound state is the lowest that stayed whole, of those and of the reactions' own starts, and a lower one may exist.", "search_for_reactions": "The sorts of reaction were chosen by rule, from the molecule's groups and the face's sites. Each was searched with the potential PET-MAD (PET-MAD-S 1.6, learned from r²SCAN without spin), with D3(BJ) added, from many docked starts at a few sites of each kind and from the lowest poses, by climbing from half-made bonds and by driving them. A second search with a learned potential proposed further paths. DFT followed the likeliest paths of the likeliest sorts, going by their tops and by how firmly their products are held. A product is its own path's, and a lower one may lie at another site. A saddle has a negative curvature in DFT, and was followed down on both sides. No barrier was searched for between the gas, the bound state and a path's own start. A lower path, or another reaction altogether, may exist.", "warnings": "The optimiser's points go through the program's interface for dynamics, which can warn of a trajectory's energy whenever the search jumps to an unrelated structure. A real change of electronic state at a given structure shows against its single point, and is then listed as a doubt.", "states": "All of these are r²SCAN+rVV10's, unless a key names another method. An atom's number is its place in the cell, and a bonded neighbour is any atom within about 1.3 times the sum of the covalent radii, which at a saddle can be a mere contact. Energies count from the surface before the step, with any arriving gas far away. An imaginary wavenumber is from DFT's curvature along a direction that the optimiser's model gave, so its size is a lower limit. A slab's gap and edges are those of the whole thin slab at its k-points, surface states and underside included, so they aren't the material's own. Where a molecule has no bound empty level, its LUMO is a state of its box. The dipole is the whole cell's, and is positive where its positive end is on top. Lists of vibrations hold the other atoms still, and so can give a smaller imaginary one. Positions are those of the molecule and the atoms that hold it, with the vacuum along +z."}, "known_errors": ["This method's transition states missed our check against measurements: r²SCAN+rVV10 put 18 of 19, mostly of small molecules on silicon and metals, lower against the gas than experiments do, and was off by 0.38 eV on average (76% of their mean size, or 3.7 decades in a rate at 250 °C), and rev-vdW-DF2 by 0.30 eV (59%). A second check judged r²SCAN+rVV10's mean errors by pass marks that we fixed beforehand. Its measurements are mostly of small molecules, and its desorptions mostly of weakly bound ones, near 200 K. The 55 free-energy barriers to desorption from metals were 22% off, mostly too high, which passes, but is no better than guessing one value for all (rev-vdW-DF2 was 30% off, mostly too low, and misses). Without Au and Ag r²SCAN+rVV10's error is 32%, which would miss. The 31 on bare oxides and graphite were 18% off, which passes (rev-vdW-DF2 was 29% off, and misses). The 20 prefactors of desorption were 1.5 decades off, mostly too high, which only just passes, but is no better than guessing one value for all. The 16 free-energy barriers to a first reaction on metals were 26% off, mostly too low, which misses (rev-vdW-DF2 was 26% off, mostly too low, and misses). The 14 free-energy barriers to a layer's decomposition on metals were 51% off, mostly too high, which misses, and is no better than guessing one value for all (rev-vdW-DF2 was 50% off, and misses). The worst was four times too high, in a perfect layer that left its fragments no free site, and 3 more layers gave no value. The 10 chances that a precursor reacts at a collision were 4.2 decades off, too high in 8, which misses, and is no better than guessing one value for all (rev-vdW-DF2 was 4.0 decades off, too high in 8, and misses). About half of those references are our estimates from the dose that saturates a face, whereas the calculation is for its best site. The 12 chances that H₂ or CH₄ reacts at a collision with a metal were 1.6 decades off, too high in 12, which passes (rev-vdW-DF2 was 1.0 decades off, too high in 10, and passes). The 43 full layers' densities were 27% off, which misses. On metals the outcome was right for 42 of 43 molecules that react on heating, and 18 of 27 that leave whole, which misses. Another 5 of its slowest cases hadn't ended. No rate was checked for a precursor of Mo, Ru or Hf, on a native oxide, or for any precursor on a layer.", "In r²SCAN+rVV10, 39 bound states moved by 0.02 eV on average (1% of the binding), and by 0.2 eV at most. The tops of 34 fastest reactions moved by 0.11 eV (11% of the barrier): four were lower by 0.1 to 0.5 eV, and three were higher, the worst by 0.8 and 1.2 eV. Once a slower reaction's top fell by 0.5 eV, which made it the fastest. Both searches share their potentials and their rules for sites, so they can miss the same path.", "Outside the rates, energies are electronic ones, extrapolated to no smearing, with no zero-point, thermal or entropy terms and no spin–orbit coupling. They hold for this slab and coverage, and the slab's size wasn't varied for this case.", "The face is one ideal slab, without steps, defects or impurities other than any that its description names, and it carries one such molecule in each cell.", "These are calculated steps on ideal slabs, and no forecast of whether or where a film grows, even where the methods agree. A rule that we built on such steps called 22 of 50 published cases of selective deposition rightly (44%), where always saying “no selectivity” gets 25.", "The SiO₂ slab isn't in its lowest form. The values here count from the slab as it was prepared, unless they say otherwise."], "doubts": ["This is one patch of 1.5 nm² of one glass, whose sites differ from each other and from other patches'. It has strained small rings, and hollows about 5 Å deep."], "binding": {"value": {"quantity": "adsorption energy, which is negative where it binds. With its sign turned it's the barrier to desorption, if none lies in the way of adsorption", "eV": {"r²SCAN+rVV10": -1.54, "HSE06-D3(BJ)": -1.63, "optB88-vdW": -1.87, "rev-vdW-DF2": -1.44, "ωB97M-V": -1.57}, "agreement": "The slab's 5 methods with dispersion agree on the sign, and span 0.43 eV, or 28% of r²SCAN+rVV10's value."}, "relaxed_poses_above_the_lowest_in_r²SCAN+rVV10_eV": "0.00, 0.00, 0.08, 0.11, 0.13, 0.14. These are the relaxations' own energies, before any search for a lower magnetic state.", "held_by": "2 hydrogen bonds between its O and the face's H", "shortest_distances_Å": {"its O to the face's H": 1.61}, "states": {"the surface alone": {"bonded_neighbours_Å": {"H93": "O92 0.96", "H101": "O100 0.96"}, "bader_charges_e": {"H93": 0.61, "H101": 0.62}, "gap_eV": {"r²SCAN+rVV10": 6.22, "HSE06-D3(BJ)": 7.34}, "band_edges_from_the_vacuum_eV": {"r²SCAN+rVV10": {"highest_filled": -8.15, "lowest_empty": -1.93}, "HSE06-D3(BJ)": {"highest_filled": -9.09, "lowest_empty": -1.75}}, "dipole_e_Å": -0.49}, "the free molecule": {"bonded_neighbours_Å": {"Si102": "O123 1.62, O109 1.62, O137 1.62, O103 1.64", "O103": "H104 0.96, Si102 1.64", "O109": "C106 1.44, Si102 1.62"}, "bader_charges_e": {"Si102": 3.33, "O103": -1.43, "O109": -1.43}, "homo_lumo_gap_eV": {"r²SCAN+rVV10": 6.26, "HSE06-D3(BJ)": 6.79}}, "the bound molecule": {"bonded_neighbours_Å": {"H93": "O92 0.97", "H101": "O100 0.99", "Si102": "O137 1.61, O123 1.61, O109 1.64, O103 1.65", "O103": "H104 0.96, Si102 1.65", "O109": "C106 1.47, Si102 1.64"}, "bader_charges_e": {"H93": 0.64, "H101": 0.67, "Si102": 3.33, "O103": -1.44, "O109": -1.41, "sum over the atoms from the gas": 0.08}, "gap_eV": {"r²SCAN+rVV10": 5.38, "HSE06-D3(BJ)": 6.43}, "dipole_e_Å": -0.17}}, "vibrations": {"method": "r²SCAN+rVV10, harmonic, with imaginary wavenumbers written as negative", "moving_atoms": "C12H30O4Si", "zero_point_energy_less_the_reactants_eV": 0.05, "wavenumbers_per_cm": [3834, 3477, 3127, 3121, 3118, 3116, 3114, 3113, 3112, 3111, 3110, 3109, 3107, 3106, 3105, 3101, 3100, 3098, 3091, 3086, 3034, 3029, 3028, 3026, 3024, 3022, 3021, 3016, 3014, 3002, 1513, 1511, 1506, 1498, 1496, 1495, 1492, 1491, 1489, 1480, 1477, 1476, 1475, 1473, 1465, 1463, 1462, 1460, 1415, 1411, 1411, 1388, 1387, 1385, 1384, 1383, 1377, 1272, 1268, 1267, 1263, 1262, 1261, 1207, 1195, 1192, 1081, 1070, 1060, 1049, 1049, 1048, 1045, 1044, 1039, 1004, 960, 957, 956, 941, 923, 922, 922, 921, 919, 916, 897, 866, 838, 830, 811, 800, 711, 701, 616, 592, 527, 502, 484, 476, 468, 458, 426, 423, 395, 384, 368, 360, 357, 345, 325, 318, 315, 309, 289, 287, 284, 282, 272, 261, 251, 241, 232, 219, 209, 201, 156, 137, 109, 86, 82, 75, 62, 61, 59, 47, 45, 36, 34, 24, 21]}, "positions_Å": "O92 -0.70 0.87 15.74; H93 -0.11 1.65 15.74; O100 -1.01 5.34 15.81; H101 -0.32 5.02 16.46; Si102 1.72 3.35 17.18; O103 1.21 3.05 15.63; H104 1.88 2.93 14.96; C105 -0.23 6.33 18.89; C106 0.22 4.88 18.99; C107 1.40 4.75 19.95; C108 -0.92 3.96 19.39; O109 0.64 4.49 17.64; H110 -0.52 6.69 19.88; H111 -1.09 6.42 18.23; H112 0.57 6.96 18.51; H113 1.09 5.07 20.95; H114 1.74 3.72 20.02; H115 2.23 5.38 19.63; H116 -0.59 2.92 19.42; H117 -1.30 4.24 20.37; H118 -1.74 4.04 18.67; C119 3.36 1.05 19.24; C120 2.24 0.83 18.23; C121 2.80 0.42 16.87; C122 1.24 -0.21 18.72; O123 1.48 2.06 18.12; H124 4.03 1.84 18.89; H125 2.94 1.35 20.20; H126 3.93 0.14 19.38; H127 3.52 1.16 16.50; H128 2.00 0.29 16.15; H129 3.34 -0.53 16.97; H130 1.74 -1.18 18.85; H131 0.43 -0.32 18.00; H132 0.82 0.10 19.68; C133 3.25 6.17 16.66; C134 4.05 4.88 16.67; C135 4.42 4.46 15.25; C136 5.27 5.00 17.56; O137 3.26 3.80 17.26; H138 2.33 6.07 16.09; H139 3.00 6.48 17.68; H140 3.85 6.96 16.21; H141 3.55 4.44 14.60; H142 5.13 5.18 14.82; H143 4.89 3.48 15.26; H144 5.81 4.05 17.59; H145 4.97 5.27 18.57; H146 5.94 5.77 17.17"}, "reactions": [{"sort": "scission of its O–H bond", "equation": "Si(OH)(OtBu)₃ → C₁₂H₂₇O₄Si* + H*, by O–H scission, opening one of the face's Si–O bonds", "reacting_bonds": {"where_the_path's_search_began": "with the molecule's H brought to an O atom bonded to two Si, and its O to a Si atom bonded to four O, across the bond between those", "bonds_to_form": ["H104–O80", "O103–Si75"], "bonds_to_break": ["O103–H104", "O80–Si75"]}, "outcome": "One saddle was found on the path. The product has a lower form, which a learned potential found and DFT relaxed, and the way to it wasn't calculated. The reaction energy is that form's.", "values": [{"quantity": "barrier, from the bound molecule to the highest saddle", "eV": {"r²SCAN+rVV10": 1.27, "HSE06-D3(BJ)": 1.3, "optB88-vdW": 1.32, "rev-vdW-DF2": 1.26, "ωB97M-V": 1.3}, "agreement": "The slab's 5 methods with dispersion span 0.06 eV, or 5% of r²SCAN+rVV10's value."}, {"quantity": "energy of the highest saddle, from the reactants apart", "eV": {"r²SCAN+rVV10": -0.26, "HSE06-D3(BJ)": -0.33, "optB88-vdW": -0.54, "rev-vdW-DF2": -0.18, "ωB97M-V": -0.26}, "agreement": "The slab's 5 methods with dispersion agree on the sign, and span 0.36 eV, or 138% of r²SCAN+rVV10's value."}, {"quantity": "reaction energy with all the products on the surface, from the reactants apart", "eV": {"r²SCAN+rVV10": -1.61, "HSE06-D3(BJ)": -1.61, "optB88-vdW": -1.84, "rev-vdW-DF2": -1.4, "ωB97M-V": -1.69}, "agreement": "The slab's 5 methods with dispersion agree on the sign, and span 0.44 eV, or 27% of r²SCAN+rVV10's value."}], "states": [{"state": "the path's start", "is": "a minimum", "energy_eV": -0.77, "lengths_Å": {"H104–O80": 2.25, "O103–Si75": 2.92, "O103–H104": 0.96, "O80–Si75": 1.64}, "bonded_neighbours_Å": {"Si75": "O64 1.62, O73 1.63, O80 1.64, O89 1.65", "O80": "Si75 1.64, Si79 1.66", "O103": "H104 0.96, Si102 1.63", "H104": "O103 0.96"}, "bader_charges_e": {"Si75": 3.35, "O80": -1.68, "O103": -1.45, "H104": 0.62, "sum over the atoms from the gas": 0.05}, "gap_eV": {"r²SCAN+rVV10": 5.32, "HSE06-D3(BJ)": 6.3}, "dipole_e_Å": 0.13}, {"state": "the saddle", "is": "a saddle", "energy_eV": -0.26, "lengths_Å": {"H104–O80": 1.24, "O103–Si75": 1.78, "O103–H104": 1.16, "O80–Si75": 1.85}, "angles_deg": {"O103–H104–O80": 127, "Si75–O80–H104": 78, "H104–O103–Si75": 83, "O80–Si75–O103": 73}, "imaginary_wavenumber_per_cm": 971, "bonded_neighbours_Å": {"Si75": "O64 1.63, O73 1.67, O89 1.70, O103 1.78, O80 1.85", "O80": "H104 1.24, Si79 1.64, Si75 1.85", "O103": "H104 1.16, Si102 1.66, Si75 1.78", "H104": "O103 1.16, O80 1.24"}, "bader_charges_e": {"Si75": 3.36, "O80": -1.59, "O103": -1.59, "H104": 0.66, "sum over the atoms from the gas": -0.03}, "gap_eV": {"r²SCAN+rVV10": 5.69, "HSE06-D3(BJ)": 6.61}, "dipole_e_Å": 0.33}, {"state": "the path's end", "is": "a minimum", "energy_eV": -1.41, "lengths_Å": {"H104–O80": 0.96, "O103–Si75": 1.61, "O103–H104": 2.64, "O80–Si75": 3.07}, "bonded_neighbours_Å": {"Si75": "O73 1.60, O103 1.61, O64 1.63, O89 1.64", "O80": "H104 0.96, Si79 1.62", "O103": "Si75 1.61, Si102 1.64", "H104": "O80 0.96"}, "bader_charges_e": {"Si75": 3.36, "O80": -1.45, "O103": -1.68, "H104": 0.62, "sum over the atoms from the gas": -0.17}, "gap_eV": {"r²SCAN+rVV10": 5.19, "HSE06-D3(BJ)": 6.2}, "dipole_e_Å": -0.02}, {"state": "the settled product", "bonded_neighbours_Å": {"Si75": "O73 1.60, O64 1.62, O103 1.62, O89 1.63", "O80": "H104 0.97, Si79 1.62", "O103": "Si75 1.62, Si102 1.65", "H104": "O80 0.97"}, "bader_charges_e": {"Si75": 3.36, "O80": -1.5, "O103": -1.67, "H104": 0.64}, "gap_eV": {"r²SCAN+rVV10": 5.7, "HSE06-D3(BJ)": 6.6}, "dipole_e_Å": 0.35}], "vibrations_at_its_top": {"method": "r²SCAN+rVV10, harmonic, with imaginary wavenumbers written as negative", "moving_atoms": "C12H29O5Si2", "zero_point_energy_less_the_reactants_eV": -0.06, "wavenumbers_per_cm": [3483, 3133, 3124, 3123, 3121, 3119, 3114, 3112, 3110, 3109, 3107, 3104, 3102, 3101, 3101, 3097, 3096, 3095, 3087, 3034, 3031, 3028, 3027, 3025, 3023, 3022, 3021, 3009, 1970, 1517, 1513, 1509, 1497, 1496, 1494, 1494, 1492, 1489, 1482, 1481, 1477, 1477, 1474, 1471, 1463, 1462, 1461, 1418, 1413, 1409, 1391, 1389, 1387, 1383, 1382, 1380, 1271, 1265, 1264, 1261, 1258, 1256, 1215, 1193, 1190, 1093, 1085, 1069, 1060, 1053, 1048, 1045, 1041, 1041, 1014, 1000, 968, 956, 955, 933, 925, 921, 919, 919, 916, 914, 832, 831, 814, 777, 726, 700, 691, 642, 637, 589, 576, 516, 503, 483, 480, 474, 458, 450, 442, 429, 410, 406, 382, 372, 367, 357, 344, 341, 331, 324, 316, 299, 293, 284, 279, 264, 260, 255, 233, 224, 222, 207, 177, 162, 129, 110, 101, 94, 70, 64, 62, 53, 39, 37, 29, 23, 7, -951]}, "positions_Å": {"the saddle": "O64 0.06 9.31 13.52; O73 2.28 9.35 14.76; Si75 0.89 8.44 14.62; Si79 -0.89 5.88 14.72; O80 -0.54 7.41 15.18; O89 1.64 7.05 14.00; Si102 0.81 10.08 17.46; O103 0.41 9.03 16.24; H104 -0.40 8.19 16.13; C105 -2.76 10.43 19.07; C106 -1.44 9.67 19.10; C107 -0.84 9.65 20.50; C108 -1.63 8.26 18.56; O109 -0.55 10.43 18.25; H110 -3.49 9.95 19.72; H111 -3.15 10.47 18.06; H112 -2.60 11.46 19.42; H113 -1.51 9.12 21.19; H114 0.12 9.14 20.49; H115 -0.70 10.67 20.86; H116 -0.68 7.72 18.53; H117 -2.32 7.70 19.20; H118 -2.07 8.28 17.55; C119 2.91 7.89 19.94; C120 2.87 8.32 18.48; C121 4.22 8.87 18.03; C122 2.46 7.15 17.59; O123 1.89 9.39 18.43; H124 3.13 8.75 20.57; H125 1.96 7.46 20.24; H126 3.69 7.14 20.09; H127 4.55 9.67 18.69; H128 4.16 9.26 17.01; H129 4.96 8.07 18.04; H130 3.12 6.31 17.79; H131 2.57 7.40 16.53; H132 1.44 6.84 17.79; C133 1.06 13.28 18.34; C134 1.94 12.65 17.27; C135 2.12 13.59 16.08; C136 3.29 12.25 17.84; O137 1.26 11.46 16.73; H138 0.08 13.55 17.95; H139 0.92 12.59 19.18; H140 1.54 14.18 18.72; H141 1.16 13.88 15.66; H142 2.64 14.49 16.41; H143 2.73 13.12 15.32; H144 3.88 11.73 17.08; H145 3.17 11.61 18.71; H146 3.83 13.15 18.14", "the settled product": "O64 -0.03 9.16 13.63; O73 2.28 9.63 14.70; Si75 1.11 8.53 14.59; Si79 -0.91 5.08 14.69; O80 -0.81 6.03 16.00; O89 1.65 7.08 14.07; Si102 0.03 9.24 17.38; O103 0.53 8.34 16.10; H104 -0.19 6.78 16.05; C105 -3.01 11.06 17.65; C106 -2.62 9.68 18.15; C107 -2.14 9.76 19.60; C108 -3.78 8.71 18.02; O109 -1.58 9.16 17.28; H110 -3.86 11.44 18.22; H111 -3.29 11.01 16.60; H112 -2.18 11.76 17.77; H113 -2.95 10.15 20.22; H114 -1.86 8.78 19.98; H115 -1.29 10.43 19.69; H116 -3.47 7.70 18.30; H117 -4.61 9.01 18.67; H118 -4.16 8.69 17.00; C119 1.55 7.62 20.66; C120 1.03 7.34 19.26; C121 2.12 6.74 18.39; C122 -0.19 6.43 19.31; O123 0.65 8.64 18.74; H124 2.42 8.28 20.62; H125 0.78 8.10 21.26; H126 1.85 6.69 21.15; H127 2.96 7.43 18.28; H128 1.75 6.49 17.39; H129 2.50 5.82 18.85; H130 0.10 5.45 19.70; H131 -0.62 6.28 18.32; H132 -0.95 6.84 19.97; C133 1.27 11.98 19.18; C134 1.69 11.48 17.81; C135 2.01 12.64 16.88; C136 2.89 10.55 17.91; O137 0.52 10.80 17.22; H138 0.39 12.62 19.10; H139 1.05 11.14 19.84; H140 2.07 12.57 19.63; H141 1.21 13.38 16.86; H142 2.92 13.14 17.22; H143 2.18 12.29 15.86; H144 3.11 10.09 16.95; H145 2.73 9.78 18.66; H146 3.77 11.14 18.20"}}, {"sort": "exchange of its OtBu with the face's O–H", "equation": "O–H* + Si(OH)(OtBu)₃ → O–Si(OH)(OtBu)₂* + tBuOH", "reacting_bonds": {"where_the_path's_search_began": "at an OH bonded to one Si, with that group's own hydrogen", "bonds_to_form": ["H101–O137", "Si102–O100"], "bonds_to_break": ["O100–H101", "Si102–O137"]}, "outcome": "One saddle was found on the path.", "values": [{"quantity": "barrier, from the bound molecule to the highest saddle", "eV": {"r²SCAN+rVV10": 1.35, "HSE06-D3(BJ)": 1.48, "optB88-vdW": 1.48, "rev-vdW-DF2": 1.37, "ωB97M-V": 1.41}, "agreement": "The slab's 5 methods with dispersion span 0.13 eV, or 10% of r²SCAN+rVV10's value."}, {"quantity": "energy of the highest saddle, from the reactants apart", "eV": {"r²SCAN+rVV10": -0.19, "HSE06-D3(BJ)": -0.15, "optB88-vdW": -0.39, "rev-vdW-DF2": -0.08, "ωB97M-V": -0.16}, "agreement": "The slab's 5 methods with dispersion agree on the sign, and span 0.31 eV, or 163% of r²SCAN+rVV10's value."}, {"quantity": "reaction energy with all the products on the surface, from the reactants apart", "eV": {"r²SCAN+rVV10": -1.56, "HSE06-D3(BJ)": -1.67, "optB88-vdW": -1.76, "rev-vdW-DF2": -1.41, "ωB97M-V": -1.55}, "agreement": "The slab's 5 methods with dispersion agree on the sign, and span 0.35 eV, or 22% of r²SCAN+rVV10's value."}, {"quantity": "reaction energy with the by-product in the gas, from the reactants apart", "eV": {"r²SCAN+rVV10": -1.13, "HSE06-D3(BJ)": -1.21, "optB88-vdW": -1.19, "rev-vdW-DF2": -1.02, "ωB97M-V": -1.08}, "agreement": "The slab's 5 methods with dispersion agree on the sign, and span 0.19 eV, or 17% of r²SCAN+rVV10's value."}, {"quantity": "desorption energy of the by-product, which includes the surface's relaxation afterwards, with no barrier searched for", "eV": {"r²SCAN+rVV10": 0.43, "HSE06-D3(BJ)": 0.46, "optB88-vdW": 0.58, "rev-vdW-DF2": 0.39, "ωB97M-V": 0.46}, "agreement": "The slab's 5 methods with dispersion agree on the sign, and span 0.19 eV, or 44% of r²SCAN+rVV10's value."}], "states": [{"state": "the saddle", "is": "a saddle", "energy_eV": -0.19, "lengths_Å": {"H101–O137": 1.02, "Si102–O100": 2.08, "O100–H101": 1.52, "Si102–O137": 1.79}, "angles_deg": {"O100–H101–O137": 128, "Si102–O137–H101": 92, "H101–O100–Si102": 69, "O137–Si102–O100": 72}, "imaginary_wavenumber_per_cm": 168, "bonded_neighbours_Å": {"O100": "Si79 1.59, Si102 2.08", "H101": "O137 1.02", "Si102": "O109 1.64, O123 1.64, O103 1.65, O137 1.79, O100 2.08", "O137": "H101 1.02, C134 1.53, Si102 1.79"}, "bader_charges_e": {"O100": -1.61, "H101": 0.65, "Si102": 3.32, "O137": -1.3}, "gap_eV": {"r²SCAN+rVV10": 5.44, "HSE06-D3(BJ)": 6.47}, "dipole_e_Å": 0.23}, {"state": "the path's end", "is": "a minimum", "energy_eV": -1.56, "lengths_Å": {"H101–O137": 0.96, "Si102–O100": 1.63, "O100–H101": 5.72, "Si102–O137": 6.17}, "bonded_neighbours_Å": {"O100": "Si79 1.60, Si102 1.63", "H101": "O137 0.96", "Si102": "O123 1.60, O103 1.63, O100 1.63, O109 1.63", "O137": "H101 0.96, C134 1.44"}, "bader_charges_e": {"O100": -1.69, "H101": 0.57, "Si102": 3.34, "O137": -1.13}, "gap_eV": {"r²SCAN+rVV10": 4.49, "HSE06-D3(BJ)": 5.59}, "dipole_e_Å": -0.25}, {"state": "the surface after the step", "is": "a minimum", "lengths_Å": {"Si102–O100": 1.63}, "bonded_neighbours_Å": {"O100": "Si79 1.60, Si102 1.63", "Si102": "O123 1.60, O100 1.63, O103 1.63, O109 1.63"}, "bader_charges_e": {"O100": -1.69, "Si102": 3.34}, "gap_eV": {"r²SCAN+rVV10": 5.75, "HSE06-D3(BJ)": 6.79}, "band_edges_from_the_vacuum_eV": {"r²SCAN+rVV10": {"highest_filled": -7.1, "lowest_empty": -1.35}, "HSE06-D3(BJ)": {"highest_filled": -7.93, "lowest_empty": -1.14}}, "dipole_e_Å": -0.05}]}, {"sort": "condensation of its O–H with the face's O–H group", "equation": "OH* + Si(OH)(OtBu)₃ → C₁₂H₂₇O₄Si* + H₂O", "reacting_bonds": {"where_the_path's_search_began": "in place of an OH bonded to one Si", "bonds_to_form": ["H104–O98", "Si74–O103"], "bonds_to_break": ["O103–H104", "Si74–O98"]}, "outcome": "One saddle was found on the path. The product has a lower form, which a learned potential found and DFT relaxed, and the way to it wasn't calculated.", "values": [{"quantity": "barrier, from the bound molecule to the highest saddle", "eV": {"r²SCAN+rVV10": 1.49, "HSE06-D3(BJ)": 1.56, "optB88-vdW": 1.53, "rev-vdW-DF2": 1.49, "ωB97M-V": 1.52}, "agreement": "The slab's 5 methods with dispersion span 0.07 eV, or 5% of r²SCAN+rVV10's value."}, {"quantity": "energy of the highest saddle, from the reactants apart", "eV": {"r²SCAN+rVV10": -0.05, "HSE06-D3(BJ)": -0.07, "optB88-vdW": -0.34, "rev-vdW-DF2": 0.05, "ωB97M-V": -0.04}, "agreement": "The slab's 5 methods with dispersion disagree on the sign, and span 0.39 eV, about a value near zero."}, {"quantity": "reaction energy with all the products on the surface, from the reactants apart", "eV": {"r²SCAN+rVV10": -1.56, "HSE06-D3(BJ)": -1.63, "optB88-vdW": -1.82, "rev-vdW-DF2": -1.39, "ωB97M-V": -1.63}, "agreement": "The slab's 5 methods with dispersion agree on the sign, and span 0.43 eV, or 28% of r²SCAN+rVV10's value."}, {"quantity": "reaction energy with the by-product in the gas, from the reactants apart", "eV": {"r²SCAN+rVV10": -0.79, "HSE06-D3(BJ)": -0.97, "optB88-vdW": -1.12, "rev-vdW-DF2": -0.74, "ωB97M-V": -0.93}, "agreement": "The slab's 5 methods with dispersion agree on the sign, and span 0.38 eV, or 48% of r²SCAN+rVV10's value."}, {"quantity": "the same, with the product in its settled form", "eV": {"r²SCAN+rVV10": -0.9, "HSE06-D3(BJ)": -1.05, "optB88-vdW": -1.2, "rev-vdW-DF2": -0.85, "ωB97M-V": -1.02}, "agreement": "The slab's 5 methods with dispersion agree on the sign, and span 0.35 eV, or 39% of r²SCAN+rVV10's value."}, {"quantity": "desorption energy of the by-product, which includes the surface's relaxation afterwards, with no barrier searched for", "eV": {"r²SCAN+rVV10": 0.77, "HSE06-D3(BJ)": 0.66, "optB88-vdW": 0.7, "rev-vdW-DF2": 0.65, "ωB97M-V": 0.7}, "agreement": "The slab's 5 methods with dispersion agree on the sign, and span 0.12 eV, or 16% of r²SCAN+rVV10's value."}], "states": [{"state": "the saddle", "is": "a saddle", "energy_eV": -0.05, "lengths_Å": {"H104–O98": 1.34, "Si74–O103": 1.78, "O103–H104": 1.12, "Si74–O98": 1.85}, "angles_deg": {"O103–H104–O98": 129, "Si74–O98–H104": 74, "H104–O103–Si74": 81, "O98–Si74–O103": 76}, "imaginary_wavenumber_per_cm": 803, "bonded_neighbours_Å": {"Si74": "O78 1.67, O77 1.67, O63 1.68, O103 1.78, O98 1.85", "O98": "H99 0.98, Si74 1.85", "O103": "H104 1.12, Si102 1.68, Si74 1.78", "H104": "O103 1.12"}, "bader_charges_e": {"Si74": 3.34, "O98": -1.39, "O103": -1.57, "H104": 0.63}, "gap_eV": {"r²SCAN+rVV10": 5.68, "HSE06-D3(BJ)": 6.7}, "dipole_e_Å": 0.18}, {"state": "the path's end", "is": "a minimum", "energy_eV": -1.56, "lengths_Å": {"H104–O98": 0.97, "Si74–O103": 1.59, "O103–H104": 2.81, "Si74–O98": 3.65}, "bonded_neighbours_Å": {"Si74": "O103 1.59, O77 1.61, O78 1.62, O63 1.65", "O98": "H104 0.97, H99 0.98", "O103": "Si74 1.59, Si102 1.63", "H104": "O98 0.97"}, "bader_charges_e": {"Si74": 3.36, "O98": -1.22, "O103": -1.68, "H104": 0.6}, "gap_eV": {"r²SCAN+rVV10": 5.43, "HSE06-D3(BJ)": 6.47}, "dipole_e_Å": 0.05}, {"state": "the surface after the step", "is": "a minimum", "lengths_Å": {"Si74–O103": 1.61}, "bonded_neighbours_Å": {"Si74": "O103 1.61, O77 1.61, O78 1.62, O63 1.64", "O103": "Si74 1.61, Si102 1.67"}, "bader_charges_e": {"Si74": 3.36, "O103": -1.67}, "gap_eV": {"r²SCAN+rVV10": 5.06, "HSE06-D3(BJ)": 6.1}, "band_edges_from_the_vacuum_eV": {"r²SCAN+rVV10": {"highest_filled": -6.68, "lowest_empty": -1.61}, "HSE06-D3(BJ)": {"highest_filled": -7.49, "lowest_empty": -1.39}}, "dipole_e_Å": -0.26}, {"state": "the settled product", "bonded_neighbours_Å": {"Si74": "O103 1.59, O77 1.61, O78 1.63, O63 1.64", "O103": "Si74 1.59, Si102 1.63"}, "bader_charges_e": {"Si74": 3.36, "O103": -1.68}, "gap_eV": {"r²SCAN+rVV10": 5.31, "HSE06-D3(BJ)": 6.34}, "dipole_e_Å": -0.06}]}, {"sort": "exchange of its OH with the face's O–H", "equation": "O–H* + Si(OH)(OtBu)₃ → O–Si(OtBu)₃* + H₂O", "reacting_bonds": {"where_the_path's_search_began": "at an OH bonded to one Si, with that group's own hydrogen", "bonds_to_form": ["H101–O103", "Si102–O100"], "bonds_to_break": ["O100–H101", "Si102–O103"]}, "outcome": "One saddle was found on the path.", "values": [{"quantity": "barrier, from the bound molecule to the highest saddle", "eV": {"r²SCAN+rVV10": 1.59, "HSE06-D3(BJ)": 1.74, "optB88-vdW": 1.72, "rev-vdW-DF2": 1.59, "ωB97M-V": 1.69}, "agreement": "The slab's 5 methods with dispersion span 0.15 eV, or 9% of r²SCAN+rVV10's value."}, {"quantity": "energy of the highest saddle, from the reactants apart", "eV": {"r²SCAN+rVV10": 0.05, "HSE06-D3(BJ)": 0.11, "optB88-vdW": -0.15, "rev-vdW-DF2": 0.15, "ωB97M-V": 0.13}, "agreement": "The slab's 5 methods with dispersion disagree on the sign, and span 0.30 eV, about a value near zero."}, {"quantity": "reaction energy with all the products on the surface, from the reactants apart", "eV": {"r²SCAN+rVV10": -1.22, "HSE06-D3(BJ)": -1.22, "optB88-vdW": -1.4, "rev-vdW-DF2": -1.05, "ωB97M-V": -1.22}, "agreement": "The slab's 5 methods with dispersion agree on the sign, and span 0.35 eV, or 29% of r²SCAN+rVV10's value."}, {"quantity": "reaction energy with the by-product in the gas, from the reactants apart", "eV": {"r²SCAN+rVV10": -1.06, "HSE06-D3(BJ)": -1.19, "optB88-vdW": -1.31, "rev-vdW-DF2": -0.96, "ωB97M-V": -1.15}, "agreement": "The slab's 5 methods with dispersion agree on the sign, and span 0.35 eV, or 33% of r²SCAN+rVV10's value."}, {"quantity": "desorption energy of the by-product, which includes the surface's relaxation afterwards, with no barrier searched for", "eV": {"r²SCAN+rVV10": 0.15, "HSE06-D3(BJ)": 0.04, "optB88-vdW": 0.09, "rev-vdW-DF2": 0.09, "ωB97M-V": 0.07}, "agreement": "The slab's 5 methods with dispersion agree on the sign, and span 0.11 eV, or 73% of r²SCAN+rVV10's value."}], "states": [{"state": "the saddle", "is": "a saddle", "energy_eV": 0.05, "lengths_Å": {"H101–O103": 1.07, "Si102–O100": 2.09, "O100–H101": 1.39, "Si102–O103": 1.8}, "angles_deg": {"O100–H101–O103": 130, "Si102–O103–H101": 89, "H101–O100–Si102": 70, "O103–Si102–O100": 70}, "imaginary_wavenumber_per_cm": 405, "bonded_neighbours_Å": {"O100": "Si79 1.60, Si102 2.09", "H101": "O103 1.07", "Si102": "O123 1.61, O109 1.65, O137 1.65, O103 1.80, O100 2.09", "O103": "H104 1.00, H101 1.07, Si102 1.80"}, "bader_charges_e": {"O100": -1.58, "H101": 0.66, "Si102": 3.32, "O103": -1.41}, "gap_eV": {"r²SCAN+rVV10": 5.16, "HSE06-D3(BJ)": 6.19}, "dipole_e_Å": -0.11}, {"state": "the path's end", "is": "a minimum", "energy_eV": -1.22, "lengths_Å": {"H101–O103": 0.97, "Si102–O100": 1.66, "O100–H101": 1.89, "Si102–O103": 3.3}, "bonded_neighbours_Å": {"O100": "Si79 1.62, Si102 1.66", "H101": "O103 0.97", "Si102": "O137 1.60, O123 1.61, O109 1.64, O100 1.66", "O103": "H101 0.97, H104 0.97"}, "bader_charges_e": {"O100": -1.68, "H101": 0.62, "Si102": 3.33, "O103": -1.23}, "gap_eV": {"r²SCAN+rVV10": 5.42, "HSE06-D3(BJ)": 6.46}, "dipole_e_Å": 0.06}, {"state": "the surface after the step", "is": "a minimum", "lengths_Å": {"Si102–O100": 1.63}, "bonded_neighbours_Å": {"O100": "Si79 1.60, Si102 1.63", "Si102": "O137 1.61, O100 1.63, O109 1.63, O123 1.63"}, "bader_charges_e": {"O100": -1.69, "Si102": 3.34}, "gap_eV": {"r²SCAN+rVV10": 5.63, "HSE06-D3(BJ)": 6.66}, "band_edges_from_the_vacuum_eV": {"r²SCAN+rVV10": {"highest_filled": -6.83, "lowest_empty": -1.2}, "HSE06-D3(BJ)": {"highest_filled": -7.64, "lowest_empty": -0.98}}, "dipole_e_Å": 0.07}]}], "rates": {"about": "Rates are by transition-state theory, from each named method's energies on r²SCAN+rVV10's structures, with a value for each temperature. The spread is the range of the methods' logarithms. rev-vdW-DF2 and optB88-vdW are close kin, so their agreement shows little. Gases are ideal, with their translation, rigid rotation, symmetry number and spin. Calculated vibrations are r²SCAN+rVV10's harmonic ones, of the whole molecule and of the surface's light atoms that it engages. A small imaginary one counts as real, and any under 50 cm⁻¹ is raised to that. Estimated vibrations come from a rule of ours, which turns a gas's rigid motions into soft vibrations and is fitted to calculated ones, so their prefactors are only typical ones. On 919 calculated states, most of them outside that fit, it misses the free energy's thermal part by 12% on average (about 13-fold in a rate at 280 °C), and by far more with bulky ligands, so it's shifted to match a like calculated state where there is one. Every site is taken to cover 0.2 nm², to match the calculated one, to ignore its neighbours and to trap each molecule that strikes it while it's empty. Desorption follows from that by detailed balance. “At once” marks a constant over kT/h, about 10¹³ s⁻¹, where this theory fails and no spread is given. A reaction's rate is how fast an unreacted site is converted for good, if that were its only reaction. A product can fall back until its by-product leaves, or until a further step uses it up, which is assumed to take a second. Only the time that a site spends unreacted is counted, so a rate can exceed that step's. The rate includes the wait for a molecule, so it can't exceed the collisions, and methods that all reach that limit may still differ on the barrier. Tunnelling, other conformers and a weakly bound molecule's free gliding are left out, so the spread isn't the whole error. These are single steps on an ideal face, and not rates of growth.", "celsius": [150, 250, 350, 450], "gas_pressure_Pa": 10, "log10_collisions_with_a_site_per_second": [4.2, 4.2, 4.1, 4.1], "the_whole_molecule": {"vibrations": "calculated", "entropy_of_adsorption_J_per_mol_K_at_250_C_and_1_bar": -227, "desorption": {"log10_prefactor_per_second_at_250_C": 19.8, "log10_rate_constant_per_second": {"r²SCAN+rVV10": [2.5, 5.8, 8.0, 9.6], "rev-vdW-DF2": [3.6, 6.7, 8.8, 10.3], "optB88-vdW": [-1.4, 2.7, 5.4, 7.4], "HSE06-D3(BJ)": [1.4, 4.9, 7.3, 9.0], "ωB97M-V": [2.2, 5.6, 7.8, 9.5], "spread": [5.0, 4.0, 3.4, 2.9]}}, "log10_share_of_sites_taken_if_it_did_not_react": {"r²SCAN+rVV10": [0.0, -1.7, -3.9, -5.6], "rev-vdW-DF2": [-0.1, -2.6, -4.7, -6.2], "optB88-vdW": [0.0, 0.0, -1.3, -3.3], "HSE06-D3(BJ)": [0.0, -0.8, -3.2, -4.9], "ωB97M-V": [0.0, -1.4, -3.7, -5.4], "spread": [0.1, 2.6, 3.4, 2.9]}}, "reactions": [{"equation": "Si(OH)(OtBu)₃ → C₁₂H₂₇O₄Si* + H*, by O–H scission, opening one of the face's Si–O bonds", "note": "By r²SCAN+rVV10 at 250 °C its product mostly falls back, so its rate rests on the assumed further step, and would be higher if that is quicker.", "vibrations": "calculated", "over_its_transition_state_from_the_bound_molecule": {"log10_prefactor_per_second_at_250_C": 12.6, "log10_rate_constant_per_second": {"r²SCAN+rVV10": [-1.6, 1.1, 2.9, 4.3], "rev-vdW-DF2": [-1.5, 1.2, 3.0, 4.4], "optB88-vdW": [-2.2, 0.6, 2.5, 3.9], "HSE06-D3(BJ)": [-1.9, 0.9, 2.7, 4.1], "ωB97M-V": [-1.9, 0.8, 2.7, 4.1], "spread": [0.7, 0.6, 0.5, 0.5]}}, "log10_reverse_rate_constant_per_second": {"r²SCAN+rVV10": [-1.4, 1.4, 3.3, 4.7], "rev-vdW-DF2": [0.1, 2.6, 4.3, 5.6], "optB88-vdW": [-0.9, 1.8, 3.6, 5.0], "HSE06-D3(BJ)": [-0.7, 2.0, 3.8, 5.1], "ωB97M-V": [-2.4, 0.6, 2.6, 4.1], "spread": [2.5, 2.0, 1.7, 1.5]}, "log10_rate_of_first_reaching_its_product_per_site_per_second": {"r²SCAN+rVV10": [-1.6, -0.6, -1.0, -1.3], "rev-vdW-DF2": [-1.6, -1.4, -1.7, -1.9], "optB88-vdW": [-2.2, 0.6, 1.2, 0.7], "HSE06-D3(BJ)": [-1.9, 0.0, -0.4, -0.8], "ωB97M-V": [-1.9, -0.6, -1.0, -1.3], "spread": [0.6, 2.0, 2.9, 2.6]}, "log10_rate_per_site_per_second_if_it_were_the_only_reaction": {"r²SCAN+rVV10": [-1.6, -2.0, -4.3, -5.9], "rev-vdW-DF2": [-1.9, -4.0, -6.0, -7.4], "optB88-vdW": [-2.2, -1.2, -2.4, -4.3], "HSE06-D3(BJ)": [-2.0, -2.0, -4.2, -5.9], "ωB97M-V": [-1.9, -1.3, -3.6, -5.4], "spread": [0.6, 2.8, 3.6, 3.1]}}, {"equation": "O–H* + Si(OH)(OtBu)₃ → O–Si(OH)(OtBu)₂* + tBuOH", "vibrations": "calculated and estimated", "over_its_transition_state_from_the_bound_molecule": {"log10_prefactor_per_second_at_250_C": 11.3, "log10_rate_constant_per_second": {"r²SCAN+rVV10": [-4.8, -1.7, 0.4, 1.9], "rev-vdW-DF2": [-5.0, -1.8, 0.3, 1.8], "optB88-vdW": [-6.3, -2.9, -0.6, 1.0], "HSE06-D3(BJ)": [-6.3, -3.0, -0.7, 1.0], "ωB97M-V": [-5.5, -2.2, -0.1, 1.5], "spread": [1.5, 1.3, 1.1, 0.9]}}, "log10_rate_per_site_per_second_if_it_were_the_only_reaction": {"r²SCAN+rVV10": [-4.8, -3.4, -3.5, -3.7], "rev-vdW-DF2": [-5.1, -4.4, -4.4, -4.4], "optB88-vdW": [-6.3, -2.9, -1.9, -2.3], "HSE06-D3(BJ)": [-6.3, -3.8, -3.8, -3.9], "ωB97M-V": [-5.5, -3.7, -3.8, -3.9], "spread": [1.5, 1.5, 2.5, 2.1]}}, {"equation": "OH* + Si(OH)(OtBu)₃ → C₁₂H₂₇O₄Si* + H₂O", "vibrations": "calculated and estimated", "over_its_transition_state_from_the_bound_molecule": {"log10_prefactor_per_second_at_250_C": 12.7, "log10_rate_constant_per_second": {"r²SCAN+rVV10": [-4.3, -1.1, 1.2, 2.7], "rev-vdW-DF2": [-4.4, -1.1, 1.1, 2.7], "optB88-vdW": [-4.8, -1.5, 0.8, 2.4], "HSE06-D3(BJ)": [-5.2, -1.8, 0.6, 2.2], "ωB97M-V": [-4.7, -1.4, 0.9, 2.5], "spread": [0.9, 0.7, 0.6, 0.5]}}, "log10_reverse_rate_constant_per_second": {"r²SCAN+rVV10": [-4.8, -1.4, 0.9, 2.6], "rev-vdW-DF2": [-3.9, -0.7, 1.6, 3.2], "optB88-vdW": [-4.4, -1.1, 1.2, 2.8], "HSE06-D3(BJ)": [-5.4, -1.8, 0.6, 2.3], "ωB97M-V": [-5.7, -2.1, 0.3, 2.1], "spread": [1.8, 1.4, 1.3, 1.1]}, "desorption_of_its_by_product": {"log10_prefactor_per_second_at_250_C": 12.1, "log10_rate_constant_per_second": {"r²SCAN+rVV10": [3.7, 5.3, 6.4, 7.2], "rev-vdW-DF2": [5.1, 6.5, 7.4, 8.0], "optB88-vdW": [4.5, 5.9, 6.9, 7.6], "HSE06-D3(BJ)": [4.9, 6.3, 7.2, 7.9], "ωB97M-V": [4.5, 5.9, 6.9, 7.6], "spread": [1.4, 1.2, 1.0, 0.8]}}, "log10_chance_that_a_colliding_molecule_reacts_before_it_leaves": {"r²SCAN+rVV10": [-6.8, -6.9, -6.9, -6.9], "rev-vdW-DF2": [-8.0, -7.8, -7.7, -7.6], "optB88-vdW": [-3.5, -4.2, -4.6, -4.9], "HSE06-D3(BJ)": [-6.6, -6.7, -6.7, -6.8], "ωB97M-V": [-6.9, -7.0, -7.0, -7.0], "spread": [4.5, 3.6, 3.1, 2.7]}, "log10_rate_per_site_per_second_if_it_were_the_only_reaction": {"r²SCAN+rVV10": [-4.3, -2.7, -2.8, -2.8], "rev-vdW-DF2": [-4.5, -3.7, -3.6, -3.5], "optB88-vdW": [-4.8, -1.5, -0.5, -0.9], "HSE06-D3(BJ)": [-5.2, -2.6, -2.6, -2.7], "ωB97M-V": [-4.7, -2.8, -2.9, -2.9], "spread": [0.9, 2.2, 3.1, 2.6]}}, {"equation": "O–H* + Si(OH)(OtBu)₃ → O–Si(OtBu)₃* + H₂O", "vibrations": "calculated and estimated", "over_its_transition_state_from_the_bound_molecule": {"log10_prefactor_per_second_at_250_C": 12.6, "log10_rate_constant_per_second": {"r²SCAN+rVV10": [-6.0, -2.5, -0.1, 1.7], "rev-vdW-DF2": [-6.0, -2.5, 0.0, 1.7], "optB88-vdW": [-7.5, -3.7, -1.1, 0.8], "HSE06-D3(BJ)": [-7.8, -3.9, -1.2, 0.7], "ωB97M-V": [-7.2, -3.4, -0.9, 1.0], "spread": [1.8, 1.4, 1.2, 1.0]}}, "log10_rate_per_site_per_second_if_it_were_the_only_reaction": {"r²SCAN+rVV10": [-6.1, -4.2, -4.0, -3.9], "rev-vdW-DF2": [-6.1, -5.0, -4.8, -4.5], "optB88-vdW": [-7.5, -3.7, -2.4, -2.5], "HSE06-D3(BJ)": [-7.8, -4.7, -4.4, -4.2], "ωB97M-V": [-7.2, -4.9, -4.6, -4.4], "spread": [1.7, 1.3, 2.4, 2.0]}}]}, "run_times": ["placing of the adsorbate's starts, by geometry alone: 10 s on 4 vCPUs (AMD EPYC).", "relaxations with a learned potential, and not DFT, 2 runs (146 atoms): 2 to 52 s each on one shared H100.", "anneals by molecular dynamics, and relaxations with a learned potential, and not DFT, 5 runs (131 to 146 atoms): 41 to 65 s each on one shared H100.", "search for poses with the learned potential PET-MAD-S 1.6.0 and D3 (146 atoms): 2,321 s on 16 vCPUs (AMD EPYC).", "r²SCAN+rVV10 relaxation, with the learned potential PET-MAD choosing the steps, 18 runs (101 to 146 atoms): 36 to 576 s each on 16 vCPUs (AMD EPYC, Intel Xeon).", "r²SCAN+rVV10 single point, with a search for lower electronic states, 25 runs (101 to 146 atoms): 44 to 231 s each on 16 vCPUs (AMD EPYC, Intel Xeon).", "r²SCAN+rVV10 relaxation of a molecule in the DFT code, with the learned potential PET-MAD choosing the steps (45 atoms): 44 s on 16 vCPUs (AMD EPYC).", "r²SCAN+rVV10 single point of a molecule in the DFT code, with a search for lower electronic states (45 atoms): 35 s on 16 vCPUs (AMD EPYC).", "search for the step's paths with the learned potential PET-MAD and D3(BJ), 4 runs (146 atoms): 5,836 to 14,295 s each on 16 vCPUs (AMD EPYC).", "first guesses at the step's saddles with the learned potential PET-MAD and D3(BJ), 4 runs (146 atoms): 621 to 875 s each on 16 vCPUs (AMD EPYC).", "searches for saddles and their ends with a learned potential, and not DFT, 12 runs (146 atoms): 40 to 421 s each on one shared H100.", "turning groups about their bonds, with no energies, 4 runs: 3 s each on 4 vCPUs (AMD EPYC).", "checks of the proposed structures with the learned potential PET-MAD and D3(BJ), 4 runs (146 atoms): 369 to 2,046 s each on 8 vCPUs (AMD EPYC).", "r²SCAN+rVV10 search for saddles and their ends in the DFT code, with the learned potential PET-MAD choosing the steps, 4 runs (146 atoms): 823 to 1,633 s each on 32 vCPUs (AMD EPYC, Intel Xeon).", "r²SCAN+rVV10 relaxation of a molecule in the DFT code, with the learned potential PET-MAD choosing the steps, 3 runs (3 to 15 atoms): 14 to 85 s each on 8 vCPUs (AMD EPYC, Intel Xeon).", "r²SCAN+rVV10 single point of a molecule in the DFT code, with a search for lower electronic states, 3 runs (3 to 15 atoms): 33 to 87 s each on 8 vCPUs (Intel Xeon).", "rev-vdW-DF2 single point of a molecule in the DFT code, with a search for lower electronic states (45 atoms): 49 s on 16 vCPUs (Intel Xeon).", "optB88-vdW single point of a molecule in the DFT code, with a search for lower electronic states (45 atoms): 41 s on 16 vCPUs (Intel Xeon).", "HSE06-D3(BJ) single point of a molecule in the DFT code, with a search for lower electronic states (45 atoms): 77 s on 16 vCPUs (AMD EPYC).", "ωB97M-V single point of a molecule in the DFT code, with a search for lower electronic states (45 atoms): 485 s on 16 vCPUs (Intel Xeon).", "rev-vdW-DF2 single point of a molecule in the DFT code, with a search for lower electronic states, 3 runs (3 to 15 atoms): 16 to 27 s each on 8 vCPUs (AMD EPYC, Intel Xeon).", "optB88-vdW single point of a molecule in the DFT code, with a search for lower electronic states, 3 runs (3 to 15 atoms): 15 to 49 s each on 8 vCPUs (AMD EPYC, Intel Xeon).", "HSE06-D3(BJ) single point of a molecule in the DFT code, with a search for lower electronic states, 3 runs (3 to 15 atoms): 17 to 63 s each on 8 vCPUs (AMD EPYC, Intel Xeon).", "ωB97M-V single point of a molecule in the DFT code, with a search for lower electronic states, 3 runs (3 to 15 atoms): 45 to 78 s each on 8 vCPUs (AMD EPYC, Intel Xeon).", "rev-vdW-DF2 single point, with a search for lower electronic states, 4 runs (101 to 146 atoms): 30 to 184 s each on 16 vCPUs (AMD EPYC, Intel Xeon).", "optB88-vdW single point, with a search for lower electronic states, 4 runs (101 to 146 atoms): 29 to 148 s each on 16 vCPUs (AMD EPYC, Intel Xeon).", "HSE06-D3(BJ) single point, with a search for lower electronic states (101 atoms): 13 s on one H200.", "ωB97M-V single point, with a search for lower electronic states (101 atoms): 31 s on one H200.", "rev-vdW-DF2 single points on 4 structures in the DFT code, with a search for lower electronic states, 3 runs (146 atoms): 379 to 645 s each on 16 vCPUs (Intel Xeon).", "optB88-vdW single points on 4 structures in the DFT code, with a search for lower electronic states, 3 runs (146 atoms): 193 to 664 s each on 16 vCPUs (AMD EPYC, Intel Xeon).", "HSE06-D3(BJ) single points on 4 structures in the DFT code, with a search for lower electronic states, 3 runs (146 atoms): 831 to 2,766 s each on 16 vCPUs (AMD EPYC, Intel Xeon).", "ωB97M-V single points on 4 structures in the DFT code, with a search for lower electronic states, 3 runs (146 atoms): 2,068 to 7,613 s each on 16 vCPUs (AMD EPYC, Intel Xeon).", "HSE06-D3(BJ) single point, with a search for lower electronic states, 3 runs (143 to 146 atoms): 184 to 516 s each on 16 vCPUs (AMD EPYC, Intel Xeon).", "ωB97M-V single point, with a search for lower electronic states, 3 runs (143 to 146 atoms): 913 to 1,593 s each on 16 vCPUs (AMD EPYC, Intel Xeon).", "rev-vdW-DF2 single points on 3 structures in the DFT code, with a search for lower electronic states (146 atoms): 136 s on 16 vCPUs (AMD EPYC).", "optB88-vdW single points on 3 structures in the DFT code, with a search for lower electronic states (146 atoms): 382 s on 16 vCPUs (Intel Xeon).", "HSE06-D3(BJ) single points on 3 structures in the DFT code, with a search for lower electronic states (146 atoms): 1,447 s on 16 vCPUs (Intel Xeon).", "ωB97M-V single points on 3 structures in the DFT code, with a search for lower electronic states (146 atoms): 5,862 s on 16 vCPUs (Intel Xeon).", "r²SCAN+rVV10 force constants by finite differences in the DFT code, 26 runs (45 to 146 atoms): 98 to 3,319 s each on 16 vCPUs (AMD EPYC, Intel Xeon)."]}